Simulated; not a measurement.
{"formula": "Fe3Co4Ge", "space_group": "P4/mmm", "property": "surface energy and work function", "of": {"face": "(1 0 0)", "terminations": ["Fe2Co2, with FeCo2Ge at 2.01 Å beneath it as cut", "FeCo2Ge, with Fe2Co2 at 2.01 Å beneath it as cut"]}, "method": {"name": "r²SCAN on a slab", "program": "dft", "known_error": "In our r²SCAN tests on four faces of Fe and Ni, work functions were 0.25 to 1.0 eV too low, and Fe's mean surface energy matched measurement; other magnets' are untested."}, "notes": ["The slab was started in the crystal's magnetic order, and no other was tried at the face.", "The surface stress is rough: in our test on one face of a metal, it went from 0.8 to 1.9 N/m with the mesh and the thickness.", "The moments are sizes, for each element's outermost atoms, however deep those lie. Each is within a sphere whose radius is about 0.4 of its atom's shortest bond, so a change in that bond at the face changes the value by that alone.", "The slab's two sides differ, so its energy and stress are their means, and any pair of numbers is in the order of the terminations.", "The slab is bare and stoichiometric. A learned potential (PET-OMat) chose its cut and starting positions, from which r²SCAN relaxed it, with its middle held. A reconstruction may have been missed, and no other thickness was tried.", "The remaining notes are on the crystal's structure and ground state.", "r²SCAN puts the magnetic metals Cr, Fe and Co too low in energy beside many of their compounds, so one that has been made can seem unstable, most of all where that element is among its competing phases.", "r²SCAN can give a metal moments that are too large, or that the real one lacks, and can choose the wrong order."], "structure": {"cell": {"a": 4.029, "c": 5.691}, "sites": [["Fe", "1a", 0, 0, 0], ["Fe", "1b", 0, 0, 0.5], ["Fe", "1c", 0.5, 0.5, 0], ["Co", "4i", 0, 0.5, 0.2458], ["Ge", "1d", 0.5, 0.5, 0.5]], "relaxed_in": "r²SCAN", "starting_structure": "a calculated one from the Alexandria database", "slab": {"atoms": 24, "thickness_A": 12.1, "surface_cell": {"a": 4.03, "b": 5.69, "gamma": 90.0}}}, "values": {"mean_surface_energy_J_per_m2": 2.33, "work_function_eV": [4.99, 4.68], "mean_tensile_surface_stress_averaged_over_directions_N_per_m": 3.1, "outer_atoms_move_out_from_slab_middle_A": [{"Fe": 0.0, "Co": -0.09}, {"Fe": -0.05, "Co": -0.1, "Ge": 0.12}], "moment_within_spheres_of_topmost_atoms_μB": [{"Fe": 3.16, "Co": 1.8}, {"Fe": 3.14, "Co": 1.77}], "their_moment_within_spheres_in_the_crystal_μB": [{"Fe": 3.12, "Co": 1.78}, {"Fe": 3.11, "Co": 1.78}]}, "ground_state": {"method": "r²SCAN", "program": "dft", "energy_above_hull_meV_per_atom": 6, "magnetic_order": "ferromagnetic"}, "notes_on_the_results": {"notes": ["The cut breaks 26.2 Fe–Co (2.45 to 2.48 Å), 17.4 Co–Co (2.85 Å), 8.7 Co–Ge (2.48 Å), 8.7 Fe–Fe (2.85 Å) and 8.7 Fe–Ge (2.85 Å) bonds per nm², for the two new faces together."]}, "run_times": {"this_property": ["The learned potential PET-OMat, first guess at the structure, which DFT may not use (8 atoms): 8 s on 4 vCPUs (AMD EPYC).", "The learned potential PET-OMat, screening and relaxations of candidate slabs, 4 runs (at most 96 atoms): from 26 s (1 face) to 1.7 min (13 faces) on 16 vCPUs, summing to 3.5 min.", "r²SCAN relaxation in a fixed cell, 2 runs (spin-polarised, cell with vacuum, 5 steps): 77 s (16 atoms, 81 k-points) and 2.4 min (24 atoms, 63 k-points) on 4 vCPUs.", "r²SCAN single point, 4 runs (spin-polarised): from 98 s (16 atoms, 196 k-points, cell with vacuum) to 3.8 min (24 atoms, 140 k-points, cell with vacuum) on 4 vCPUs, summing to 10 min.", "r²SCAN relaxation in a fixed cell, 4 runs (spin-polarised, cell with vacuum): from 39 s (32 atoms, 49 k-points, 4 steps) to 11 min (64 atoms, 30 k-points, 6 steps) on 16 vCPUs, summing to 29 min.", "r²SCAN single point, 7 runs (spin-polarised): from 53 s (8 atoms, 2,240 k-points) to 8.4 min (64 atoms, 56 k-points, cell with vacuum) on 16 vCPUs, summing to 18 min.", "Together these used 14 vCPU-hours.", "These runs were for 6 cuts of its faces together."]}}